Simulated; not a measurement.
{"formula": "Ba3Ag3Al", "space_group": "C2/m", "property": "plasma frequency and Fermi velocity", "method": {"name": "r²SCAN", "program": "The DFT code and BoltzTraP2 26.3.1", "known_error": "In our tests on 28 metals, its plasma frequencies missed the measured ones by 13% in the median and were mostly too high, most of all in the magnets Fe and FeSn, at 1.7 and 2.6 times the measured."}, "notes": ["BoltzTraP2 interpolated the bands from 1009 irreducible k-points. The sums over the Fermi surface are at 300 K, without spin–orbit coupling. The plasma frequency is Drude's, unscreened. All electrons are taken to have one mean free path λ, which isn't calculated. Correlations that make electrons heavier are left out."], "structure": {"cell": {"a": 12.622, "b": 4.76, "c": 16.582, "beta": 110.35}, "sites": [["Ba", "4i", 0.0254, 0, 0.3907], ["Ba", "4i", 0.1007, 0, 0.9208], ["Ba", "4i", 0.2462, 0, 0.2361], ["Ag", "4i", 0.3267, 0, 0.4582], ["Ag", "4i", 0.3997, 0, 0.92], ["Ag", "4i", 0.4427, 0, 0.7551], ["Al", "4i", 0.2558, 0, 0.5953]], "relaxed_in": "r²SCAN", "starting_structure": "a calculated one from the Alexandria database"}, "values": {"plasma_frequency_eV": 2.22, "rms_fermi_velocity_1e5_m_per_s": 3.08, "resistivity_times_mean_free_path_1e-16_ohm_m2": 33.4, "lowest_plasma_frequency_eV": 1.61, "highest_plasma_frequency_eV": 2.63, "resistivity_times_mean_free_path_along_best_axis_1e-16_ohm_m2": 26.6, "resistivity_times_mean_free_path_along_worst_axis_1e-16_ohm_m2": 52.1}, "ground_state": {"method": "r²SCAN", "program": "dft", "energy_above_hull_meV_per_atom": 39, "magnetic_order": "none"}, "notes_on_the_results": {"notes": ["The plasma frequency is 2.63 eV at 10° from the normal to the ab plane, 2.30 along b and 1.61 at 10° from a, with a root mean square of 2.22. On their own k-mesh, these sums have 0.67 states per eV and atom at the Fermi level.", "The resistivity times λ is 26.6 × 10⁻¹⁶ Ω m² at 9° from the normal to the ab plane, 30.1 along b and 52.1 at 9° from a, with a harmonic mean of 33.4."]}, "run_times": {"this_property": ["r²SCAN single point with band energies, 7 runs (14 atoms, 120 k-points): from 22 s (bands at 58 k-points) to 82 s (bands at 1,009 k-points) on 16 vCPUs (AMD EPYC), summing to 5.5 min.", "BoltzTraP2, band interpolation and Boltzmann transport, 4 runs (14 atoms, 9 bands): from 2 s (58 irreducible k-points) to 6 s (1,009 irreducible k-points) on 4 vCPUs (AMD EPYC), summing to 13 s.", "Together these used 89 vCPU-minutes."]}}